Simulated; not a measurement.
{"formula": "CsCoO2", "space_group": "Cmce", "property": "orbital make-up of the electronic states", "method": {"name": "r²SCAN+U (U = 2.3 eV on Co), with Löwdin's projections of the states", "program": "our DFT code", "known_error": "In our tests on eleven compounds of Cr to Ni, VASP's U, which acts on other orbitals than our DFT code's, gave the d states 1 to 9 points more of the valence edge, in one made the lowest empty state another band's, and moved the d states' centre up by up to 0.4 eV and the anion's p down by up to 0.6 in the five where those were compared, while another choice of orbitals often changes a share by 10 to 60% of itself."}, "notes": ["Our DFT code projects the states on free atoms' orbitals, made orthogonal by Löwdin's method, and our own script averages over energy, so counts and shares are approximate.", "A shell's centre is the mean energy of the middle 80% of its filled states, over all its element's atoms, and its marks are the means around their 10% and 90% points. Its count includes its share of the bonds, so a formally empty shell has one too.", "What a shell has below the lowest energy that is counted, as in the 2s bands of N, O and F, is left out, so its count can be short.", "Energies are from the valence-band top, and states are counted down to −12 eV, or −17 for Cs 5p. A shell may have gaps between its marks, so its centre is a mean and needn't be a level. Weight in a distant band can pull a mark far out, and the centre too.", "The U lowers the filled states of the shell that it acts on and raises the empty ones, so these figures depend on its size.", "The shares of the highest filled and the lowest empty state are means over any states that are degenerate with them. Those within 0.3 eV can differ, since a flatter band nearby can outweigh that state.", "The rest of the states lies in shells that aren't named, such as most elements' outer s, or in no orbital, as between the atoms. Most metals' empty p shells aren't projected on, so their neighbours' counts and shares take in part of that weight.", "The empty d shell of Cs isn't projected on, so the other atoms' shares take in part of that weight.", "These states are calculated without spin–orbit coupling, which would split Cs 5p.", "The remaining notes are on the crystal's structure and ground state.", "In our tests on oxides, the gap in r²SCAN with a U missed measured ones by 0.5 eV on average, and was about as often too wide as too narrow.", "r²SCAN+U can choose the wrong magnetic order, or give one to a crystal that really has none."], "caution": "The crystal's structure or ground state is in some doubt; see the notes after the results.", "structure": {"cell": {"a": 6.128, "b": 12.189, "c": 8.286}, "sites": [["Cs", "8f", 0, 0.1635, 0.073], ["Co", "8f", 0, 0.0485, 0.6481], ["O", "8e", 0.25, 0.4156, 0.25], ["O", "8f", 0, 0.099, 0.4306]], "relaxed_in": "r²SCAN+U (U = 2.3 eV on Co)", "starting_structure": "a calculated one from the Materials Project"}, "values": {"filled_shells": {"Cs 5p": {"electrons_per_atom": 5.9, "centre_eV": -7.7, "lower_mark_eV": -8.2, "upper_mark_eV": -6.9}, "Co 3d": {"electrons_per_atom": 6.9, "centre_eV": -4.18, "lower_mark_eV": -6.5, "upper_mark_eV": -0.8}, "O 2p": {"electrons_per_atom": 5.2, "centre_eV": -2.5, "lower_mark_eV": -5.7, "upper_mark_eV": -0.6}}, "shares_within_0.3_eV_of_the_valence_band_top_percent": {"O 2p": 55, "Co 3d": 42, "the rest": 3}, "shares_within_0.3_eV_of_the_conduction_band_bottom_percent": {"Co 3d": 74, "O 2p": 23, "the rest": 3}, "shares_of_the_highest_filled_state_percent": {"Co 3d": 57, "O 2p": 41, "the rest": 2}, "shares_of_the_lowest_empty_state_percent": {"Co 3d": 83, "O 2p": 15, "the rest": 2}}, "ground_state": {"method": "r²SCAN+U", "program": "our DFT code", "energy_above_hull_meV_per_atom": 0, "magnetic_order": "antiferromagnetic"}, "notes_on_the_results": {"notes": ["The highest energy at which Cs 5p holds most of the states is −7.14 eV, and the next band begins 0.35 eV above that.", "The remaining notes are on the crystal's structure and ground state.", "The electrons with a U may settle in several states, and this is the lowest that a search found in this cell."]}, "run_times": {"this_property": ["Our DFT code, r²SCAN+U single point with density of states (16 atoms, 60 k-points, 630-point k-mesh for the density of states, spin-polarised): 1.9 min on 16 vCPUs (AMD EPYC)."]}}